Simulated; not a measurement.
{"formula": "BaSr2Fe2O6", "space_group": "I4/mmm", "property": "electric field gradients and quadrupole couplings", "method": {"name": "r²SCAN+U (U = 2.5 eV on Fe)", "program": "dft", "known_error": "In our tests on 74 crystals, none a known magnet or with a U, 83 quadrupole couplings lay typically 10% from the measured ones, but small ones can be far off, and in four salts with nearly degenerate d orbitals Fe's Mössbauer splittings were mostly 1.6 to 3 times too large."}, "notes": ["The gradients are for atoms at rest. Vzz is the tensor's principal value of largest size. A coupling is the size of eQVzz/h, for the isotope's tabulated quadrupole moment Q (Stone, IAEA, INDC(NDS)-0833, 2021). A site's number counts its element's sites in the structure's order.", "The gradients are those of the magnetic state, whose order, uneven filling of the orbitals or slight distortion can give a site a gradient or an asymmetry that the structure's symmetry forbids. Where it makes a site's atoms differ, the largest is given. An NQR line leaves out the hyperfine field of that order, which would split it.", "The remaining notes are on the crystal's structure and ground state.", "In our tests on oxides, the gap in r²SCAN with a U missed measured ones by 0.5 eV on average, and was about as often too wide as too narrow.", "r²SCAN+U can choose the wrong magnetic order, or give one to a crystal that really has none."], "caution": "Some of these results are doubtful; see the notes after them.", "values": {"sites": {"Ba": {"Vzz_1e21_V_per_m2": -22.8, "asymmetry": 0.0, "isotope": "137Ba", "quadrupole_coupling_size_MHz": 130, "highest_NQR_line_MHz": 65.0}, "Sr": {"Vzz_1e21_V_per_m2": -6.14, "asymmetry": 0.0, "isotope": "87Sr", "quadrupole_coupling_size_MHz": 45.3, "highest_NQR_line_MHz": 7.55}, "Fe": {"Vzz_1e21_V_per_m2": 2.85, "asymmetry": 0.0}, "O1": {"Vzz_1e21_V_per_m2": 1.74, "asymmetry": 0.01, "Vzz_axis": "along c (towards a neighbouring Fe)", "isotope": "17O", "quadrupole_coupling_size_MHz": 1.08, "highest_NQR_line_MHz": 0.323}, "O2": {"Vzz_1e21_V_per_m2": 6.14, "asymmetry": 0.94, "Vzz_axis": "at right angles to c (towards a neighbouring Fe)", "isotope": "17O", "quadrupole_coupling_size_MHz": 3.8, "highest_NQR_line_MHz": 1.02}}}, "structure": {"cell": {"a": 3.929, "c": 20.738}, "sites": [["Ba", "2a", 0, 0, 0], ["Sr", "4e", 0, 0, 0.1823], ["Fe", "4e", 0, 0, 0.3912], ["O", "4e", 0, 0, 0.3008], ["O", "8g", 0, 0.5, 0.0915]], "relaxed_in": "r²SCAN+U (U = 2.5 eV on Fe)", "starting_structure": "a calculated one from the Open Quantum Materials Database"}, "ground_state": {"method": "r²SCAN+U", "program": "dft", "energy_above_hull_meV_per_atom": 29, "magnetic_order": "antiferromagnetic"}, "notes_on_the_results": {"notes": ["By Löwdin's projections, O1's p orbital along the axis of Vzz holds 1.65 electrons, and the two across it 1.70 each on average; O2's p orbital along the axis of Vzz holds 1.63 electrons, and the two across it 1.73 each on average. These counts move charge from anions to cations, so they compare only between sites with like neighbours, and to about 0.03 electron. In our tests an imbalance of under 0.2 electron followed the gradient poorly.", "Where the asymmetry is near 1, Vzz's sign and axis say little."]}, "run_times": {"this_property": ["r²SCAN+U single point with electric field gradients (22 atoms, 128 k-points, spin-polarised): 46 s on 16 vCPUs (AMD EPYC).", "r²SCAN+U single point (22 atoms, 128 k-points, spin-polarised): 44 s on 16 vCPUs (AMD EPYC).", "Together these used 24 vCPU-minutes."]}}